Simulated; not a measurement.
{"formula": "RbRhSe2", "space_group": "R-3m", "property": "band gap", "method": {"name": "HSE06, without phonons or spin–orbit coupling, but for the values that name the coupling", "program": "dft", "known_error": "In our tests on 13 compounds of Ru, Rh or Os without moments, to which it gave under 2.3 eV, HSE06's gap was always wider than the measured one, by 0.35 eV on average."}, "notes": ["HSE06's band edges were sought on its k-mesh, at points where the ground state's bands lie at or near their edges, and where its own levels pointed to a narrower gap. So a place that symmetry doesn't fix is usually taken from those bands, and is only rough.", "Coordinates of k are in the reciprocal axes of the conventional cell."], "values": {"band_gap_eV": 1.78, "gap_type": "indirect", "valence_top_at": "near k = (0.14, 0, 1.17)", "conduction_bottom_at": "near k = (0.25, 0, 0.79)", "least_direct_gap_eV": 1.86, "least_direct_gap_at": "near k = (0.23, 0, 0.81)", "band_gap_with_spin_orbit_eV": 1.75}, "structure": {"cell": {"a": 3.879, "c": 22.185}, "sites": [["Rb", "3a", 0, 0, 0], ["Rh", "3b", 0, 0, 0.5], ["Se", "6c", 0, 0, 0.2207]], "relaxed_in": "r²SCAN", "starting_structure": "a calculated one, made by putting other elements into a structure from the Materials Project or the Crystallography Open Database and relaxing it with the learned potential PET-OMat"}, "ground_state": {"method": "r²SCAN", "program": "dft", "energy_above_hull_meV_per_atom": 0, "band_gap_eV": 1.04, "magnetic_order": "none"}, "notes_on_the_results": {"notes": ["At their nearest, the two edges' k-points lie 0.24 Å⁻¹ apart.", "The gap with spin–orbit coupling is HSE06's, less the 0.03 eV that the coupling takes from the gap in r²SCAN on this structure."]}, "run_times": {"this_property": ["HSE06 single point with band energies (4 atoms, 196 k-points, bands at 5 k-points): 21 s on 16 vCPUs (Intel Xeon).", "r²SCAN+SOC single point with band energies (4 atoms, 100 k-points, with a search for the band edges over many further k-points): 7 s on 16 vCPUs (Intel Xeon).", "Together these used 7.5 vCPU-minutes.", "Of these, the runs added for a study of the band edges with spin–orbit coupling (methods run: r²SCAN+SOC) used 1.9 vCPU-minutes.", "A calculation may also rest on runs that weren't added for it."]}}